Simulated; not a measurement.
{"formula": "HfZrO4", "space_group": "P-1", "property": "a dopant's or impurity's charge states, levels and formation energy", "of": {"defect": "Be on Zr's site"}, "series": ["Guests on Zr's site in HfZrO4 (P-1)", "Be on Zr's site in different crystals"], "results": {"r²SCAN": {"method": {"name": "r²SCAN supercell at one k-point, searched from several starting structures in PBEsol, corrected for its size, and set against HSE06's band edges, with the energies of the states that are stable or nearly so from a larger supercell of 144 atoms", "program": "VASP 6.6.1 for the supercells and the alignment of the band edges, and our DFT code for the host's permittivities, gap in HSE06 and competing phases, with our own scripts for the search, the relaxations and the size correction", "known_error": "As it's run here, against 16 measured levels of s and p elements on a site (12 in Si or Ge), this method was 0.09 eV off on average, or 7% of the gap (34% at worst), where guessing mid-gap is 31% off. That passed our mark. It gave no value for 2 more. The tests of the method as it's run here weren't blind: the calculation, and our rules for which values count, were refined after results on those cases had been seen, though nothing was fitted to them. Formation energies were checked only for 8 interstitial 3d metals in Si, and were 0.43 eV (16%) from measured ones on average, and mostly too low.", "formation_energies": "They are VASP's, all raised by 0.04 eV, which is our DFT code's difference from it on single points at a charge of −2, each with its own elements. That is because VASP's PAW files here are lighter. At a charge of +1 the shifted energy still lies about 0.11 eV above our DFT code's."}, "values": {"host_band_gap_in_HSE06_eV": 5.38, "stable_charges": null, "transition_levels": [{"charges": "+2/+1", "above_valence_band_eV": 0.73, "below_conduction_band_eV": 4.65}, {"charges": "+1/0", "above_valence_band_eV": null, "below_conduction_band_eV": null}, {"charges": "0/-2", "above_valence_band_eV": null, "below_conduction_band_eV": null}], "formation_energy_with_fermi_level_at_valence_band_top_eV": {"+2": 2.31, "+1": 3.04, "0": null, "-2": 6.97}, "formation_energy_with_fermi_level_in_mid_gap_eV": 1.59, "growth_for_these_energies": {"favours_the_defect": "most", "chemical_potentials_from_elements_at_0_K_eV": {"Be": -4.85, "Zr": -9.04}, "in_equilibrium_with": ["O₂ gas at 1000 K and 1 bar", "solid BeO from the Materials Project", "solid ZrO₂ from the Materials Project"]}, "unpaired_electrons": {"+2": 0, "+1": 1, "0": 0, "-2": 0}}, "bader_charges": {"method": "Bader's partition of r²SCAN's density in our DFT code, on VASP's structures and spins, in units of e. They are usually much smaller than formal charges.", "by_the_cell's_charge": {"+2": {"guest": 1.76, "atom_that_it_replaces": 2.69, "nearest_neighbours": [{"element": "O", "count": 4, "mean_charge": -1.15, "in_the_perfect_crystal": -1.35}]}, "+1": {"guest": 1.76, "atom_that_it_replaces": 2.69, "nearest_neighbours": [{"element": "O", "count": 3, "mean_charge": -1.49, "in_the_perfect_crystal": -1.36}]}, "−2": {"guest": 1.76, "atom_that_it_replaces": 2.69, "nearest_neighbours": [{"element": "O", "count": 3, "mean_charge": -1.47, "in_the_perfect_crystal": -1.33}]}}}, "second_code": {"method": "Our DFT code repeated the stable states in r²SCAN as single points on VASP's structures and spins, with its own PAW files and its own energies of the elements. It then searched each for a lower electronic state, with the spin free and the atoms held. The structures, the band edges, any change in a larger supercell and any hydrogen-like estimate are taken from the first calculation, so those aren't checked.", "levels_above_valence_band": {"(+2/+1)": {"VASP_eV": 0.73, "dft_eV": 0.72, "difference_as_percent_of_the_gap": -0.2}}, "formation_energy_from_the_elements_in_mid_gap": {"VASP_eV": 5.75, "dft_eV": 5.79, "difference_as_percent": 0.7}, "search_by_charge": {"+2": "It found no state more than 0.05 eV lower.", "+1": "It found no state more than 0.05 eV lower.", "−2": "It found no state more than 0.05 eV lower."}}, "g0w0": {"method": "Our DFT code ran G₀W₀ from r²SCAN, without spin–orbit coupling, on the host's own cell, with a k-mesh of 3×3×3, and on the defect's closed shells, with the supercell's 72 sites and one k-point. A closed shell's quasiparticle gives the level with the atoms held, and our own code corrects that for the cell's size, taking its charge as a point. VASP's energy of the relaxation that follows is added where an electron leaves, and subtracted where one arrives. A level that takes several electrons at once is the mean of its steps. These levels weren't converged in the cell's size or checked against measurements, and a d or f level can depend strongly on the functional from which G₀W₀ starts.", "host's_gap_eV": 5.74, "levels": {"(+2/+1)": {"r²SCAN's_level_as_percent_of_HSE06's_gap": 14, "G₀W₀'s_level_above_its_valence_band_eV": 1.09, "as_percent_of_its_gap": 19, "steps": [{"from_charge": 2, "to_charge": 1, "G₀W₀'s_level_with_the_atoms_held_eV": 4.83, "r²SCAN's_relaxation_energy_eV": 3.74, "change_in_a_larger_supercell_eV": 0.01}]}}}}, "HSE06": {"method": {"name": "HSE06 supercell at one k-point, with the atoms relaxed from where r²SCAN left them after a search in PBEsol, and corrected for its size, with r²SCAN's changes of energy in a larger supercell of 144 atoms", "program": "Our DFT code, after the semilocal runs in VASP 6.6.1, with our own scripts for the search, the relaxations and the size correction", "known_error": "As it's run here, against 18 measured levels of s and p elements on a site (13 in Si or Ge), this method was 0.08 eV off on average, or 9% of the gap (36% at worst), and mostly too high, where guessing mid-gap is 32% off. That passed our mark. The tests of the method as it's run here weren't blind: the calculation, and our rules for which values count, were refined after results on those cases had been seen, though nothing was fitted to them."}, "values": {"host_band_gap_eV": 5.45, "stable_charges": null, "transition_levels": [{"charges": "+2/+1", "above_valence_band_eV": 0.95, "below_conduction_band_eV": 4.5}, {"charges": "+1/-2", "above_valence_band_eV": null, "below_conduction_band_eV": null}]}}, "DD-RSH-CAM": {"method": {"name": "DD-RSH-CAM supercell at one k-point, with the atoms relaxed from where r²SCAN left them after a search in PBEsol, and corrected for its size, with r²SCAN's changes of energy in a larger supercell of 144 atoms", "program": "Our DFT code, after the semilocal runs in VASP 6.6.1, with our own scripts for the search, the relaxations and the size correction", "known_error": "As it's run here, against 16 measured levels of s and p elements on a site (13 in Si or Ge), this method was 0.10 eV off on average, or 10% of the gap (42% at worst), and mostly too high, where guessing mid-gap is 31% off. That passed our mark. It gave no value for 2 more. The tests of the method as it's run here weren't blind: the calculation, and our rules for which values count, were refined after results on those cases had been seen, though nothing was fitted to them."}, "values": {"host_band_gap_eV": 6.53, "stable_charges": null, "transition_levels": [{"charges": "+2/+1", "above_valence_band_eV": 1.66, "below_conduction_band_eV": 4.87}, {"charges": "+1/-2", "above_valence_band_eV": null, "below_conduction_band_eV": null}]}}}, "agreement": "This defect has no settled list of stable charges in r²SCAN, HSE06 or DD-RSH-CAM, so the functionals aren't compared on those, or on whether it has donor or acceptor levels. The one level that can be compared is (+2/+1): r²SCAN, HSE06 and DD-RSH-CAM put it 14%, 17% and 25% of the way up their gaps, and differ by 11% of the gap. Levels that aren't settled in r²SCAN, HSE06 and DD-RSH-CAM are left out of this comparison, and may differ more. These results aren't independent: the hybrids start from r²SCAN's structures and spins, or from each other's, and try no other charge, and r²SCAN takes HSE06's band edges.", "formation_energy_from_the_elements_in_mid_gap": {"about": "The guest comes from its element at 0 K, and any atom that it replaces returns to its own, so no compound limits their chemical potentials. The Fermi level is in the middle of HSE06's gap, and each method has its own lowest charge there. The elements have r²SCAN's structures and magnetic orders in each method, but for weak moments and moves worth under 0.05 eV, and any change that r²SCAN found in a larger supercell is added in each. Unless it's noted otherwise, the r²SCAN and rev-vdW-DF2 values are VASP's, shifted by our DFT code's difference from it on single points in r²SCAN. The HSE06 value comes from the same code and supercells as its levels, with no dispersion forces. The rev-vdW-DF2 value comes from single points in VASP on r²SCAN's structures and spins, at each charge within 0.5 eV of the lowest in r²SCAN. HSE06's and rev-vdW-DF2's formation energies haven't been checked against measurements. HSE06's value rests on elemental Zr, and a hybrid is poorly suited to a metal with partly filled d bands.", "r²SCAN": {"program": "VASP, shifted towards our DFT code", "charge": -2, "energy_eV": 5.79}, "HSE06": {"program": "our DFT code", "charge": -2, "energy_eV": 5.72, "by_charge_with_fermi_level_at_valence_band_top_eV": {"−2": 11.17}}, "rev-vdW-DF2": {"program": "VASP, shifted towards our DFT code", "charge": -2, "energy_eV": 5.34}, "agreement": {"on_the_sign": "they agree", "spread_eV": 0.45, "spread_as_percent_of_the_mean_size": 8}}, "explaining_quantities": {"about": "These are for the first supercell, and the charges that came out stable, except those whose energy is only an estimate. Each functional relaxes from the last one's structure, and stops once it's predicted to gain under 8 meV more (16 in r²SCAN, after its first step), so distances may be a few hundredths of an Å off its own minimum, or still the last one's. One k-point can split bonds that should be equal, by as much as 6% for a soft centre in a narrow gap, and so a splitting of that size doesn't show a real distortion. A guest's move off its site may be false too. Orbitals are Kohn–Sham ones at the supercell's one k-point, which misses the band edges, and count from that functional's own valence-band top with no correction for the cell's charge, so they aren't transition levels. The nearest atoms needn't all be bonded.", "host_band_edges_on_r²SCAN's_structure_with_the_mean_potentials_aligned": {"r²SCAN": {"valence_band_top_eV": 0.0, "conduction_band_bottom_eV": 4.29}, "HSE06": {"valence_band_top_eV": -0.7, "conduction_band_bottom_eV": 4.68}}, "host_static_permittivity_in_r²SCAN_principal_values": [15.5, 19.6, 21.4], "r²SCAN": {"moments_and_shares": "within VASP's atomic spheres", "nearest_atoms_of_the_replaced_atom_Å": {"O": [2.06, 2.07, 2.15, 2.16, 2.18, 2.26, 2.27]}, "by_charge": {"+2": {"is_settled": false, "nearest_atoms_Å": {"O": [1.58, 1.61, 1.65, 1.84, 2.63, 2.75], "Hf": [2.8]}, "guest_off_its_site_Å": 1.12, "largest_move_of_a_host_atom_Å": 1.96, "the_cell's_moment_μB": 0, "highest_filled_orbital": {"eV": -0.05, "percent_on_the_guest": 0}, "lowest_empty_orbital": {"eV": 3.34, "percent_on_the_guest": 0}}, "+1": {"is_settled": false, "nearest_atoms_Å": {"O": [1.54, 1.58, 1.6, 2.77, 2.9, 3.02], "Hf": [2.77]}, "guest_off_its_site_Å": 1.23, "largest_move_of_a_host_atom_Å": 0.95, "the_cell's_moment_μB": 1, "moment_on_the_guest_μB": 0.0, "highest_filled_orbital": {"eV": -0.03, "percent_on_the_guest": 0}, "lowest_empty_orbital": {"eV": 1.26, "percent_on_the_guest": 0}}, "-2": {"is_settled": false, "no_atom_moved_in_this_functional": true, "nearest_atoms_Å": {"O": [1.54, 1.55, 1.6, 2.83, 3.02], "Zr": [2.62], "Hf": [3.08]}, "guest_off_its_site_Å": 1.05, "largest_move_of_a_host_atom_Å": 0.25, "the_cell's_moment_μB": 0, "highest_filled_orbital": {"eV": 0.02, "percent_on_the_guest": 0}, "lowest_empty_orbital": {"eV": 4.52, "percent_on_the_guest": 0}}}}, "HSE06": {"moments_and_shares": "Hirshfeld's and Voronoi's, in our DFT code", "nearest_atoms_of_the_replaced_atom_Å": {"O": [2.05, 2.06, 2.14, 2.16, 2.17, 2.26, 2.27]}, "by_charge": {"+2": {"is_settled": false, "nearest_atoms_Å": {"O": [1.57, 1.61, 1.65, 1.83, 2.61, 2.71], "Hf": [2.79]}, "guest_off_its_site_Å": 1.12, "largest_move_of_a_host_atom_Å": 1.99, "the_cell's_moment_μB": 0, "highest_filled_orbital": {"eV": -0.05, "percent_on_the_guest": 0}, "lowest_empty_orbital": {"eV": 5.32, "percent_on_the_guest": 1}}, "+1": {"is_settled": false, "nearest_atoms_Å": {"O": [1.53, 1.58, 1.6, 2.77, 2.91, 3.01], "Hf": [2.76]}, "guest_off_its_site_Å": 1.24, "largest_move_of_a_host_atom_Å": 0.99, "the_cell's_moment_μB": 1, "moment_on_the_guest_μB": 0.0, "highest_filled_orbital": {"eV": -0.04, "percent_on_the_guest": 0}, "lowest_empty_orbital": {"eV": 2.82, "percent_on_the_guest": 0}}, "-2": {"is_settled": false, "nearest_atoms_Å": {"O": [1.53, 1.54, 1.58, 2.83, 3.0], "Zr": [2.61], "Hf": [3.09]}, "guest_off_its_site_Å": 1.05, "largest_move_of_a_host_atom_Å": 0.24, "the_cell's_moment_μB": 0, "highest_filled_orbital": {"eV": -0.01, "percent_on_the_guest": 0}, "lowest_empty_orbital": {"eV": 5.71, "percent_on_the_guest": 0}}}}, "DD-RSH-CAM": {"moments_and_shares": "Hirshfeld's and Voronoi's, in our DFT code", "nearest_atoms_of_the_replaced_atom_Å": {"O": [2.05, 2.06, 2.13, 2.15, 2.16, 2.26, 2.28]}, "by_charge": {"+2": {"is_settled": false, "nearest_atoms_Å": {"O": [1.56, 1.6, 1.66, 1.81, 2.61, 2.7], "Hf": [2.79]}, "guest_off_its_site_Å": 1.13, "largest_move_of_a_host_atom_Å": 2.04, "the_cell's_moment_μB": 0, "highest_filled_orbital": {"eV": -0.05, "percent_on_the_guest": 0}, "lowest_empty_orbital": {"eV": 6.57, "percent_on_the_guest": 0}}, "+1": {"is_settled": false, "nearest_atoms_Å": {"O": [1.52, 1.57, 1.6, 2.79, 2.94, 3.01], "Hf": [2.75]}, "guest_off_its_site_Å": 1.27, "largest_move_of_a_host_atom_Å": 1.04, "the_cell's_moment_μB": 1, "moment_on_the_guest_μB": 0.0, "highest_filled_orbital": {"eV": -0.04, "percent_on_the_guest": 0}, "lowest_empty_orbital": {"eV": 4.42, "percent_on_the_guest": 0}}, "-2": {"is_settled": false, "nearest_atoms_Å": {"O": [1.52, 1.55, 1.56, 2.82, 3.0], "Zr": [2.6], "Hf": [3.07]}, "guest_off_its_site_Å": 1.07, "largest_move_of_a_host_atom_Å": 0.26, "the_cell's_moment_μB": 0, "highest_filled_orbital": {"eV": 0.0, "percent_on_the_guest": 0}, "lowest_empty_orbital": {"eV": 6.8, "percent_on_the_guest": 0}}}}}, "structure": {"host": {"relaxed_in": "r²SCAN", "relaxed_by": "our DFT code", "cell": {"a": 5.133, "b": 5.204, "c": 5.312, "alpha": 89.89, "beta": 80.57, "gamma": 89.85}, "sites": [["Hf", "2i", 0.2229, 0.4587, 0.2084], ["Zr", "2i", 0.2246, 0.0427, 0.7095], ["O", "2i", 0.0505, 0.7554, 0.9784], ["O", "2i", 0.052, 0.7403, 0.4782], ["O", "2i", 0.4289, 0.167, 0.3435], ["O", "2i", 0.4318, 0.3345, 0.8447]], "starting_structure": "an ordered model of a disordered alloy, made by putting other elements into a structure from the Materials Project or the Crystallography Open Database and relaxing it with the learned potential PET-OMat"}, "defect_in_r²SCAN": {"supercell_vectors_Å": [[-6.006, 5.199, -5.218], [-6.042, -5.209, -5.214], [-3.35, 0.023, 10.493]], "the_16_nearest_atoms_from_the_guest_by_charge_Å": {"+2, not settled": [["O", 1.55, -0.13, -0.26], ["O", -0.65, -0.43, 1.41], ["O", -1.09, -0.55, -1.11], ["O", -0.12, 1.79, -0.41], ["O", 0.66, 1.93, -1.66], ["O", -1.48, 2.15, -0.87], ["Hf", -2.27, -1.54, 0.54], ["O", 1.16, -2.66, 0.84], ["O", -1.13, 2.32, 1.86], ["O", 1.17, -0.79, -2.88], ["Hf", 2.82, -1.53, 0.52], ["Hf", -0.46, -1.99, -2.52], ["Zr", 2.43, 0.6, -2.08], ["O", 2.11, -0.86, 2.4], ["Hf", 0.4, -1.93, 2.71], ["O", -3.48, -0.09, -0.28]], "+1, not settled": [["O", 1.51, 0.07, -0.3], ["O", -0.7, -0.32, 1.37], ["O", -1.08, -0.36, -1.13], ["Hf", -2.35, -1.39, 0.47], ["O", 1.05, -2.45, 0.73], ["O", 0.88, 2.36, -1.44], ["O", 0.92, 2.87, -0.19], ["Hf", 2.77, -1.41, 0.44], ["O", 1.1, -0.59, -2.93], ["O", -1.18, 2.4, 1.76], ["O", 2.05, -0.76, 2.34], ["Hf", -0.55, -1.83, -2.58], ["Hf", 0.33, -1.82, 2.65], ["O", -1.81, 2.43, -1.13], ["Zr", 2.41, 0.75, -2.13], ["O", -1.71, -2.84, -0.95]], "-2, not settled": [["O", 0.25, 1.17, 0.96], ["O", 0.85, -1.3, -0.01], ["O", -0.18, 0.39, -1.54], ["Zr", 1.5, -0.78, -2.0], ["O", 2.6, 0.83, -0.75], ["O", -2.74, 0.91, -0.89], ["Hf", 1.94, 2.3, 0.67], ["O", -1.7, -1.9, 1.75], ["O", -2.2, 0.85, 2.0], ["O", -2.2, -2.01, -1.04], ["Hf", -1.44, 1.79, -2.35], ["Hf", -0.53, 1.81, 2.82], ["O", 0.27, -2.26, -2.68], ["Hf", 1.91, -2.91, 0.65], ["O", 0.67, 0.33, 3.57], ["O", 1.19, -2.3, 2.56]]}}}, "notes": {"on all the methods": ["Charges from +2 to −2 were calculated, in a supercell of 72 atoms whose images lie 9.5 Å apart. There, at one mean-value k-point, away from Γ, VASP relaxed 123 defect structures with PBEsol, and then, with r²SCAN, the best at each charge that the defect held. A relaxation stops, often at its first step in the second functional, once it is predicted to gain under 4 meV more in the first or 8 meV in the second (16 after its first step), and that gain is counted. One that runs out of steps may have up to 50 meV left. The size correction (after Kumagai and Oba) uses a static permittivity of 16 to 21 by axis. Of the structures in PBEsol, 48 began from random distortions, at charges of +2, +1, 0 and −2, and 20 of these came to no usable end. Where PBEsol left other forms near the best there, the lowest few were relaxed in r²SCAN too. Last, twelve in PBEsol began from the best structure of a nearby charge, which led to a lower state at a charge of +2, 0 and −1. That stage, with its finds carried to nearby charges, lowered the first supercell's own state by 0.28 eV at +2, 0.26 eV at 0 and 0.05 eV at −1.", "This Be has no valence electron left to give once the defect's charge is −2, so at +2 the further holes are on the host's atoms.", "Only the nearest neighbours are listed, so longer bonds may be left out.", "Every value leaves out spin–orbit coupling, which in r²SCAN hardly changes the host's gap.", "The host was relaxed with its symmetry kept. On a coarser k-mesh that both codes took, VASP's gap with the supercell's PAW files differs from our DFT code's in HSE06 by −0.027 eV (−0.5%), and in DD-RSH-CAM by −0.047 eV (−0.7%). The conduction-band bottom is set by our DFT code's gap, so depths below it from VASP's cells would change by as much against VASP's own.", "DD-RSH-CAM's share of exact exchange comes from the electronic permittivity in r²SCAN, and wasn't made self-consistent. Fitted to the screening in the random-phase approximation on r²SCAN's bands, its inverse range is 1.49 Å⁻¹.", "The search can still miss a lower structure. In 91 settled defects of a random sample, twelve further random starting structures at each charge that they held lowered the least energy at some Fermi level by over 0.1 eV in 11, in r²SCAN's first supercell. The median of those falls was 0.4 eV (17% of the gap), and the largest 1.9 eV. Counting unstable charges too, 27 of 424 states fell by over 0.1 eV. This record's values include no such further random structures.", "At a charge of +2, 0 and −1, the search's last stage replaced its earlier state, for a gain of under 0.5 eV. That earlier state could still be the lower in a larger supercell or a hybrid.", "To scale any error here, 0.1 eV is 1.9% of this crystal's gap in HSE06. The tests and other runs of ours that the methods' notes cite mostly used earlier builds of the programs."], "on r²SCAN": ["Aligned by the mean electrostatic potential, HSE06's valence-band top lies 0.70 eV below r²SCAN's, and its conduction-band bottom 0.39 eV above r²SCAN's, whose gap is 4.29 eV with the supercell's settings. Unless it is said below, a deep level stays put while those edges move, so its depth changes by that edge's shift.", "With r²SCAN, VASP also relaxed the states that are stable or nearly so in a larger supercell, of 144 atoms whose images lie 12.4 Å apart, and corrected them likewise. That changed their energies by +0.07 eV at +2, +0.08 eV at +1, +0.04 eV at 0, +0.02 eV at −1, +0.01 eV at −1 with the hole trapped and +0.05 eV at −2. The results include those changes, while the structures and the relaxation that follows a capture are the first cell's. Any other charge takes the change of the nearest one that was repeated without a trapped carrier. Counting from the valence-band top, the first cell alone gave (+2/+1) at 0.72 eV; (+1/−2) at 1.32 eV. Not all of that is settled.", "At a charge of −2, it has 3 O at 1.54 to 1.60 Å, where Zr had 7 O at 2.05 to 2.27 Å (of which 4 O are now 3.02 to 3.15 Å away), and lies 1.1 Å off the site. At a charge of +1, with one unpaired electron and 82% of the atoms' spin on two O, it has 3 O at 1.54 to 1.60 Å, where Zr had 7 O at 2.05 to 2.27 Å (of which 4 O are now 2.90 to 3.23 Å away), and lies 1.2 Å off the site, and 2 O atoms have moved 0.7 to 0.9 Å off their sites, and two O have formed a bond of 1.35 Å. At a charge of +2, it has 4 O at 1.58 to 1.84 Å, where Zr had 7 O at 2.05 to 2.27 Å (of which 3 O are now 2.63 to 3.18 Å away), and lies 1.1 Å off the site, and one O atom has moved 2.0 Å towards the defect's site, and two O have formed a bond of 1.48 Å.", "The following capture's numbers are only for information, and aren't settled, since the energy of one of its two charges isn't. At a charge of +1 the defect can capture an electron from the conduction-band bottom, which frees 3.89 eV. The atoms then move, by 3.2 amu^½ Å in mass-weighted distance, and give 1.32 eV to phonons, so the emission peaks at 2.58 eV. Of that relaxation, 0.32 eV is the correction for the cell's size, mostly for the ions' polarisation beyond it. The motion and its forces are only those within the cell. By the forces that set off that motion, the phonons' mean energy is 83 meV, and so the Huang–Rhys factor is 16. That makes the band 0.78 eV wide at half its height in the cold, and 0.81 eV at 300 K. The two states' parabolas cross 1.3 eV up, which is the classical barrier to capture without light. Any error in HSE06's gap passes into these energies. This capture is at the level (+1/0), 1.49 eV above the valence-band top and 3.89 eV below the conduction-band bottom. That isn't among the levels above, since the state at a charge of 0 misses being stable by 0.18 eV where it comes nearest. In that state, it has 3 O at 1.55 to 1.62 Å, where Zr had 7 O at 2.05 to 2.27 Å (of which 4 O are now 2.81 to 3.22 Å away), and lies 1.2 Å off the site, and one O atom has moved 0.9 Å off its site, and two O have formed a bond of 1.49 Å.", "The closed shell at a charge of 0 came out unstable beside a stable open one, from whose structure it may not have been started. So a lower form or spin of it may have been missed, and its energy and levels aren't settled.", "These numbers aren't settled, and are only for information. The charges that came out stable are +2, +1 and −2. With the Fermi level at the valence-band top, the formation energy came out at 4.53 eV at a charge of 0. Counted from the valence-band top, the runs put the level (+1/−2) at 1.31 eV.", "With the Fermi level at the valence-band top, the formation energy is 5.80 eV at a charge of −1. By these runs that charge is never stable.", "O₂ is taken as no richer than at 1000 K and 1 bar, and all else is at 0 K. With the Fermi level less than 1.89 eV below the conduction-band bottom its energy is below zero, so it would form until it had pushed the Fermi level back.", "HSE06 often makes so wide a gap too narrow, by a few tenths of an eV or, in the widest, by over 2 eV, so levels may lie further from one edge or both than is given, and one just inside the true gap may be missed. The edges' error also passes into the formation energies of charged states, and of those with a shallow or localised carrier.", "At a charge of +2, some of the holes are in a bond between the host's own O atoms. In r²SCAN the lowest such bond that we found in the perfect crystal, calculated likewise, has its own level (+2/0) 0.42 eV above the valence-band top. The perfect crystal wasn't tried with several such bonds, which may attract each other, so a level at which a second one forms may still be the host's.", "The chemical potentials rest on energies at 0 K in r²SCAN, by our DFT code, of the elements, the host and any competing phases, each relaxed within its symmetry and searched for lower magnetic states in small cells. Those phases were picked from lists of known and predicted crystals by earlier calculations and learned potentials' estimates, so one may have been missed. Unmeasured cells that seem to be only the host with a little of the guest weren't counted.", "Between the charges +2 and +1 this Be's Bader charge changes by only 0.01 e, so the carriers that make that difference probably lie mostly on the host's atoms.", "Between the charges +1 and −2 this Be's Bader charge changes by only 0.01 e, so the carriers that make that difference probably lie mostly on the host's atoms."], "on HSE06": ["Our DFT code then relaxed the perfect cell and six of the defect's structures in HSE06, on the same lattice. The perfect cell's atoms moved by up to 0.02 Å, which gained 0.10 eV, and the defect's structures were given the same moves beforehand. The valence-band top and the gap of 5.45 eV are HSE06's by our DFT code for the crystal's own cell, whose atoms were relaxed likewise, but on a k-mesh and with its symmetry kept. That widened the gap by 0.07 eV.", "The study in r²SCAN has these doubts. The closed shell at a charge of 0 came out unstable beside a stable open one, from whose structure it may not have been started. So a lower form or spin of it may have been missed, and its energy and levels aren't settled. The hybrid started only from its structures, so a level beside a charge of 0 isn't settled here either.", "At each structure's end our DFT code searched for a lower electronic state, with the net spin free. The atoms were held in that search, so it can miss a state that is lower only once they have moved. For the states that count it found none more than 0.03 eV lower.", "With r²SCAN, VASP also relaxed the states that are stable or nearly so in a larger supercell, of 144 atoms whose images lie 12.4 Å apart, and corrected them likewise. That changed their energies by +0.07 eV at +2, +0.08 eV at +1, +0.04 eV at 0, +0.01 eV at −1 and +0.05 eV at −2. HSE06 wasn't run in that cell, and its energies at those charges are given the same changes. Any other charge takes the change of the nearest one that was repeated without a trapped carrier. Where its own hole is spread and not trapped, that state takes the change of the one without it.", "As the Fermi level rises through the gap, the defect's charge seems to go from +2 to +1, then −2. (+2/+1) lies 0.95 eV above the valence-band top and 4.50 eV below the conduction-band bottom. (+1/−2) isn't settled, and came out 1.42 eV above the valence-band top and 4.03 eV below the conduction-band bottom. It takes more than one electron at once (negative U), and there the charge 0 lies 0.20 eV higher and −1 lies 0.48 eV higher.", "Counting from the valence-band top, the study from r²SCAN's energies, in HSE06's gap of 5.38 eV on r²SCAN's structure, has (+2/+1) at 0.73 eV; (+1/−2) at 1.31 eV. Not all of that study's levels are settled.", "At a charge of −2, it has 3 O at 1.53 to 1.58 Å, where Zr had 7 O at 2.04 to 2.27 Å (of which 4 O are now 3.00 to 3.16 Å away), and lies 1.1 Å off the site. At a charge of +1, with one unpaired electron and 89% of the atoms' spin on two O, it has 3 O at 1.53 to 1.60 Å, where Zr had 7 O at 2.04 to 2.27 Å (of which 4 O are now 2.91 to 3.25 Å away), and lies 1.2 Å off the site, and one O atom has moved 1.0 Å off its site, and two O have formed a bond of 1.31 Å. At a charge of +2, it has 4 O at 1.57 to 1.83 Å, where Zr had 7 O at 2.04 to 2.27 Å (of which 3 O are now 2.61 to 3.21 Å away), and lies 1.1 Å off the site, and one O atom has moved 2.0 Å towards the defect's site, and two O have formed a bond of 1.42 Å.", "The defect's own relaxation in HSE06 gained 0.10 eV at +2, 0.05 eV at +1, 0.02 eV at 0, 0.02 eV at −1 and 0.01 eV at −2.", "The following capture's numbers are only for information, and aren't settled, since one of its two states isn't counted as stable. At a charge of +1 the defect can capture an electron from the conduction-band bottom, which frees 3.83 eV. The atoms then move, by 3.4 amu^½ Å in mass-weighted distance, and give 1.46 eV to phonons, so the emission peaks at 2.37 eV. Of that relaxation, 0.33 eV is the correction for the cell's size, mostly for the ions' polarisation beyond it. The motion and its forces are only those within the cell. By the forces that set off that motion, the phonons' mean energy is 91 meV, and so the Huang–Rhys factor is 16. That makes the band 0.86 eV wide at half its height in the cold, and 0.88 eV at 300 K. The two states' parabolas cross 0.96 eV up, which is the classical barrier to capture without light. Any error in HSE06's gap passes into these energies. This capture is at the level (+1/0), 1.62 eV above the valence-band top and 3.83 eV below the conduction-band bottom. That isn't among the levels above, since the state at a charge of 0 misses being stable by 0.20 eV where it comes nearest. In that state, it has 3 O at 1.53 to 1.62 Å, where Zr had 7 O at 2.04 to 2.27 Å (of which 4 O are now 2.81 to 3.23 Å away), and lies 1.2 Å off the site, and one O atom has moved 0.9 Å off its site, and two O have formed a bond of 1.47 Å.", "HSE06 often makes so wide a gap too narrow, by a few tenths of an eV or, in the widest, by over 2 eV, so levels may lie further from one edge or both than is given, and one just inside the true gap may be missed.", "The search can miss holes that are trapped on separate anions, and the hybrid was given a further start for them only where its notes say so, on one choice of atoms. So a state with several holes may lie lower than any here, by some tenths of an eV or more, which would move or add levels on the valence band's side.", "At a charge of +2, some of the holes are in a bond between the host's own O atoms. In HSE06 the lowest such bond that we found in the perfect crystal, calculated likewise, has its own level (+2/0) 0.58 eV above the valence-band top. The perfect crystal wasn't tried with several such bonds, which may attract each other, so a level at which a second one forms may still be the host's."], "on DD-RSH-CAM": ["Our DFT code then relaxed the perfect cell and six of the defect's structures in DD-RSH-CAM, on the same lattice. The perfect cell's atoms moved by up to 0.06 Å, which gained 0.20 eV, and the defect's structures were given the same moves beforehand. The valence-band top and the gap of 6.53 eV are DD-RSH-CAM's by our DFT code for the crystal's own cell, whose atoms were relaxed likewise, but on a k-mesh and with its symmetry kept. That widened the gap by 0.14 eV. DD-RSH-CAM's share of exact exchange falls from 100% at short range to 21% at long range, which is the inverse of the crystal's electronic permittivity, and is half way between at 0.3 Å. Where a band edge is made of d levels whose shell isn't full, DD-RSH-CAM's gap can be far too wide: by 1 to 3 eV in the monoxides from MnO to NiO (Liu et al., 2020, J. Phys.: Condens. Matter 32, 015502). In our tests it is 0.7 eV too wide in TiO₂, whose shell is empty, and in LiCoO₂, whose cobalt has no moment, it is 6.5 eV where HSE06 gives 4.2.", "The study in r²SCAN has these doubts. The closed shell at a charge of 0 came out unstable beside a stable open one, from whose structure it may not have been started. So a lower form or spin of it may have been missed, and its energy and levels aren't settled. The hybrid started only from its structures, so a level beside a charge of 0 isn't settled here either.", "At each structure's end our DFT code searched for a lower electronic state, with the net spin free. The atoms were held in that search, so it can miss a state that is lower only once they have moved. For the states that count it found none more than 0.03 eV lower.", "With r²SCAN, VASP also relaxed the states that are stable or nearly so in a larger supercell, of 144 atoms whose images lie 12.4 Å apart, and corrected them likewise. That changed their energies by +0.07 eV at +2, +0.08 eV at +1, +0.04 eV at 0, +0.01 eV at −1 and +0.05 eV at −2. DD-RSH-CAM wasn't run in that cell, and its energies at those charges are given the same changes. Any other charge takes the change of the nearest one that was repeated without a trapped carrier. Where its own hole is spread and not trapped, that state takes the change of the one without it.", "As the Fermi level rises through the gap, the defect's charge seems to go from +2 to +1, then −2. (+2/+1) lies 1.66 eV above the valence-band top and 4.87 eV below the conduction-band bottom. (+1/−2) isn't settled, and came out 2.15 eV above the valence-band top and 4.37 eV below the conduction-band bottom. It takes more than one electron at once (negative U), and there the charge 0 lies 0.28 eV higher and −1 lies 0.33 eV higher.", "Counting from the valence-band top, the study from r²SCAN's energies, in HSE06's gap of 5.4 eV, has (+2/+1) at 0.73 eV; (+1/−2) at 1.31 eV. That puts (+2/+1) 4.65 eV and (+1/−2) 4.07 eV below HSE06's conduction-band bottom. Not all of that study's levels are settled.", "At a charge of −2, it has 3 O at 1.52 to 1.56 Å, where Zr had 7 O at 2.04 to 2.28 Å (of which 4 O are now 3.00 to 3.22 Å away), and lies 1.1 Å off the site. At a charge of +1, with one unpaired electron and 93% of the atoms' spin on two O, it has 3 O at 1.52 to 1.60 Å, where Zr had 7 O at 2.04 to 2.28 Å (of which 4 O are now 2.94 to 3.27 Å away), and lies 1.3 Å off the site, and one O atom has moved 1.0 Å off its site, and two O have formed a bond of 1.29 Å. At a charge of +2, it has 4 O at 1.56 to 1.81 Å, where Zr had 7 O at 2.04 to 2.28 Å (of which 3 O are now 2.61 to 3.23 Å away), and lies 1.1 Å off the site, and one O atom has moved 2.0 Å towards the defect's site, and two O have formed a bond of 1.40 Å.", "The defect's own relaxation in DD-RSH-CAM gained 0.23 eV at +2, 0.11 eV at +1, 0.05 eV at 0, 0.06 eV at −1 and 0.03 eV at −2.", "The following capture's numbers are only for information, and aren't settled, since one of its two states isn't counted as stable. At a charge of +1 the defect can capture an electron from the conduction-band bottom, which frees 4.10 eV. The atoms then move, by 3.4 amu^½ Å in mass-weighted distance, and give 1.61 eV to phonons, so the emission peaks at 2.49 eV. Of that relaxation, 0.34 eV is the correction for the cell's size, mostly for the ions' polarisation beyond it. The motion and its forces are only those within the cell. By the forces that set off that motion, the phonons' mean energy is 99 meV, and so the Huang–Rhys factor is 16. That makes the band 0.94 eV wide at half its height in the cold, and 0.96 eV at 300 K. The two states' parabolas cross 0.97 eV up, which is the classical barrier to capture without light. Any error in DD-RSH-CAM's gap passes into these energies. This capture is at the level (+1/0), 2.43 eV above the valence-band top and 4.10 eV below the conduction-band bottom. That isn't among the levels above, since the state at a charge of 0 misses being stable by 0.28 eV where it comes nearest. In that state, it has 3 O at 1.52 to 1.63 Å, where Zr had 7 O at 2.04 to 2.28 Å (of which 4 O are now 2.85 to 3.26 Å away), and lies 1.2 Å off the site, and one O atom has moved 0.9 Å off its site, and two O have formed a bond of 1.44 Å.", "The search can miss holes that are trapped on separate anions, and the hybrid was given a further start for them only where its notes say so, on one choice of atoms. So a state with several holes may lie lower than any here, by some tenths of an eV or more, which would move or add levels on the valence band's side.", "At a charge of +2, some of the holes are in a bond between the host's own O atoms. In DD-RSH-CAM the lowest such bond that we found in the perfect crystal, calculated likewise, has its own level (+2/0) 1.29 eV above the valence-band top. The perfect crystal wasn't tried with several such bonds, which may attract each other, so a level at which a second one forms may still be the host's."]}, "run_times": ["HSE06 single point, with a search for lower states, in our DFT code, 2 runs (72 atoms): 137 to 518 s each on 8 vCPUs (AMD EPYC).", "HSE06 relaxation, with a search for lower states, in our DFT code, 7 runs (72 atoms): 307 to 2,611 s each on 8 vCPUs (AMD EPYC, Intel Xeon).", "HSE06 band edges of the host in our DFT code (12 atoms): 26 s on 16 vCPUs (AMD EPYC).", "HSE06 relaxation of the host's own cell in our DFT code (12 atoms): 180 s on 8 vCPUs (Intel Xeon).", "HSE06 band edges of the host in our DFT code (12 atoms): 40 s on 8 vCPUs (AMD EPYC).", "DD-RSH-CAM single point, with a search for lower states, in our DFT code, 2 runs (72 atoms): 365 to 738 s each on 8 vCPUs (AMD EPYC, Intel Xeon).", "DD-RSH-CAM relaxation, with a search for lower states, in our DFT code, 7 runs (72 atoms): 609 to 3,993 s each on 8 vCPUs (AMD EPYC, Intel Xeon).", "DD-RSH-CAM band edges of the host in our DFT code (12 atoms): 32 s on 16 vCPUs (AMD EPYC).", "DD-RSH-CAM relaxation of the host's own cell in our DFT code (12 atoms): 278 s on 8 vCPUs (Intel Xeon).", "DD-RSH-CAM band edges of the host in our DFT code (12 atoms): 132 s on 8 vCPUs (AMD EPYC).", "HSE06 single point of a reference in our DFT code, 2 runs (2 atoms): 10 to 41 s each on 8 vCPUs (AMD EPYC).", "r²SCAN single point, with a search for lower states, in our DFT code, 4 runs (72 atoms): 38 to 206 s each on 8 vCPUs (AMD EPYC, Intel Xeon).", "r²SCAN single point of a reference in our DFT code, 2 runs (2 atoms): 3 to 8 s each on 8 vCPUs (AMD EPYC).", "G₀W₀ of the host in our DFT code (12 atoms): 14 s on 16 vCPUs (AMD EPYC).", "G₀W₀ of a doped supercell in our DFT code (72 atoms): 50 s on 16 vCPUs (AMD EPYC)."]}